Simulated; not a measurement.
{"material": "amorphous Ta₄₃Hf₃₂Y₂₅ oxide", "family": "amorphous high-κ oxides", "design": {"base": "Ta", "second": "Hf", "second_percent": 32, "third": "Y", "third_percent": 25, "fourth": null, "fourth_percent": 0, "nitrogen": 0}, "nominal_atomic_percent": {"Hf": 10.36, "O": 67.64, "Ta": 13.92, "Y": 8.09}, "method": "One cell of this glass, which learned potentials quenched from the melt and DFT then relaxed. One cell's values scatter about the glass's. Springs kept the hot anions from pairing. So fast a quench leaves more disorder than a real glass has, and the composition may really crystallise or unmix. VASP then calculated the cells in r²SCAN+rVV10 at one k-point, without spin. A cell counts as relaxed if no force is over 0.15 eV/Å. A learned potential proposes how the ions follow a strain or a field, and directions in which it slides are pinned. That can leave one cell's modulus a fifth too high. The moduli are Voigt's averages, an upper bound. Neighbours are counted within 1.32 times the cation's usual distance to its three nearest anions, and their means are over the cations. The mean bond length averages each kind of bond's median. The formation energy is from the elements' crystals and molecules, whose runs had their own cutoff and k-meshes, with no correction. The electrons' responses are plain r²SCAN's. The spectrum is of independent electrons on a finer mesh, with the empty bands raised by HSE06's shift. Tauc's line is fitted where α is 30,000 to 200,000 per cm, and no gap is given where it ends well below the cells' lowest transitions. The index is at 633 nm, from ε∞ in a finite field, with that spectrum's dispersion.", "check_against_measurements": {"summary": "Against measurements on dense films and bulk glasses of oxides and oxynitrides, this method's mean error, and its root-mean-square error in a change, were: density 1% low and 5% (45 cases); Young's modulus 18% low and 21% (29 cases); index 1% high and 3% (34 cases); dielectric constant κ 3% low and 37% (76 cases); Tauc gap 13% low and 23% (31 cases, and 1 with no value). Over amorphous materials of all sorts, they were 1% high and 2% for 50 bond lengths, and 1% high and 13% for 53 coordination numbers. No formation energy or thermal conductivity was compared.", "properties": {"density": {"bar": "met", "least_change_taken_as_resolved": "12%"}, "Young's modulus": {"bar": "missed, with an error in a change of 21% (23% among films), against a bar of 11% and 64% for predicting no change", "least_change_taken_as_resolved": "26%"}, "refractive index": {"bar": "missed, with an error in a change of 4.1% among films, against a bar of 3.5% and 19% for predicting no change", "least_change_taken_as_resolved": "7%"}, "dielectric constant κ": {"bar": "missed, with an error in a change of 37% (45% among films), against a bar of 15% and 90% for predicting no change", "least_change_taken_as_resolved": "57%"}, "Tauc gap": {"bar": "missed, with an error in a change of 23%, against a bar of 9% and 39% for predicting no change", "least_change_taken_as_resolved": "26%"}, "mean bond length": {"bar": "missed, with an error in a change of 2.7% among films, against a bar of 2% and 22% for predicting no change", "least_change_taken_as_resolved": "4%"}, "mean coordination number": {"bar": "missed, with an error in a change of 13% (15% among films), against a bar of 10% and 69% for predicting no change", "least_change_taken_as_resolved": "17%"}}}, "atoms_in_the_cell": {"Hf": 10, "O": 67, "Ta": 14, "Y": 8}, "density_g_per_cm3": 7.689, "youngs_modulus_gpa": 96.155, "mean_coordination": 6.062, "mean_bond_length_angstrom": 2.095, "formation_energy_ev_per_atom": -3.451, "static_dielectric_constant": 18.684, "refractive_index": 2.057, "tauc_gap_ev": 5.112, "bulk_modulus_gpa": 95.592, "shear_modulus_gpa": 36.084, "electronic_dielectric_constant": 4.093, "hse06_gap_between_levels_at_gamma_ev": 5.214, "failures": [], "structure_from_the_learned_potential": {"cubic_cell_side_angstrom": 11.016, "positions_angstrom": {"Hf": [[5.573, 2.867, 8.108], [0.356, 9.149, 7.862], [5.639, 4.0, 4.981], [2.419, 4.267, 6.474], [2.087, 1.334, 4.329], [6.441, 0.572, 3.433], [0.176, 6.123, 8.862], [5.622, 9.406, 9.337], [3.39, 3.528, 1.67], [6.968, 7.707, 1.284]], "O": [[3.156, 1.778, 2.647], [2.169, 3.25, 4.83], [7.245, 9.648, 1.751], [7.525, 5.86, 0.263], [0.059, 7.853, 3.906], [9.061, 7.711, 1.285], [10.529, 5.08, 2.064], [6.969, 10.927, 9.947], [6.354, 1.091, 1.432], [4.312, 7.577, 9.799], [4.368, 3.58, 6.484], [2.331, 0.038, 0.688], [9.575, 7.435, 9.616], [3.503, 0.488, 5.56], [4.42, 4.422, 3.243], [0.075, 1.605, 9.616], [7.079, 3.888, 1.797], [9.82, 5.765, 4.958], [9.031, 1.702, 0.416], [9.817, 2.637, 7.592], [1.921, 5.961, 5.349], [5.022, 8.823, 5.622], [8.86, 5.121, 8.55], [4.767, 6.17, 4.927], [1.533, 3.367, 0.936], [8.417, 8.969, 5.231], [4.56, 10.163, 10.856], [6.888, 3.447, 6.748], [4.348, 2.245, 0.456], [4.592, 4.916, 0.458], [1.278, 8.51, 6.149], [7.663, 7.262, 3.2], [6.969, 3.083, 9.826], [4.187, 3.798, 9.147], [10.713, 4.708, 10.326], [2.714, 8.362, 1.571], [6.065, 2.337, 4.057], [1.475, 7.69, 8.746], [6.436, 10.948, 5.38], [6.668, 9.808, 7.605], [0.219, 1.343, 2.953], [2.124, 5.509, 10.056], [1.836, 2.74, 7.656], [9.251, 3.224, 4.26], [4.051, 9.482, 7.923], [10.348, 7.342, 7.217], [7.263, 5.161, 4.867], [8.615, 0.329, 3.238], [7.265, 7.09, 7.378], [3.46, 5.873, 7.62], [5.209, 7.126, 2.14], [0.507, 5.099, 7.194], [0.647, 7.133, 0.334], [0.493, 9.657, 10.044], [8.806, 0.871, 5.799], [9.386, 10.181, 0.319], [1.869, 10.378, 3.755], [5.201, 0.98, 7.799], [0.313, 1.356, 5.567], [6.057, 5.542, 9.289], [4.734, 10.733, 2.812], [0.118, 9.406, 1.822], [1.243, 10.906, 7.667], [6.964, 8.118, 10.178], [9.54, 10.051, 7.733], [2.459, 5.554, 2.045], [2.949, 7.766, 4.024]], "Ta": [[3.9, 5.666, 9.45], [4.09, 0.507, 1.208], [7.786, 0.258, 0.505], [0.837, 5.141, 0.841], [4.837, 10.608, 6.479], [1.597, 8.787, 2.991], [9.859, 1.504, 4.261], [8.153, 10.288, 6.518], [3.889, 6.345, 3.148], [7.665, 6.546, 9.059], [0.444, 1.585, 7.738], [10.314, 8.453, 0.063], [0.231, 6.795, 5.6], [6.379, 4.312, 0.176]], "Y": [[9.344, 3.082, 9.706], [9.191, 9.024, 3.09], [8.883, 4.281, 6.389], [2.589, 8.876, 10.53], [6.7, 7.351, 5.222], [8.597, 5.118, 3.032], [0.195, 0.62, 0.629], [3.314, 7.68, 6.331]]}}, "structure_relaxed_by_dft": {"cubic_cell_side_angstrom": 10.963, "positions_angstrom": {"Hf": [[5.514, 2.825, 8.052], [0.422, 9.145, 7.824], [5.546, 4.035, 4.969], [2.356, 4.242, 6.422], [2.067, 1.322, 4.31], [6.439, 0.612, 3.448], [0.154, 6.107, 8.844], [5.627, 9.406, 9.291], [3.332, 3.53, 1.704], [6.956, 7.649, 1.241]], "O": [[3.143, 1.749, 2.625], [2.113, 3.251, 4.753], [7.236, 9.591, 1.725], [7.423, 5.787, 0.237], [0.076, 7.823, 3.891], [9.032, 7.652, 1.254], [10.438, 5.05, 2.063], [7.023, 10.884, 9.902], [6.308, 1.062, 1.427], [4.285, 7.516, 9.778], [4.288, 3.518, 6.469], [2.391, 10.946, 0.709], [9.503, 7.398, 9.579], [3.503, 0.529, 5.534], [4.36, 4.455, 3.226], [0.048, 1.56, 9.558], [6.967, 3.855, 1.747], [9.706, 5.812, 4.937], [9.019, 1.73, 0.458], [9.722, 2.588, 7.524], [1.899, 5.931, 5.304], [5.005, 8.787, 5.595], [8.822, 5.09, 8.486], [4.72, 6.144, 4.919], [1.486, 3.28, 0.908], [8.433, 8.97, 5.206], [4.602, 10.108, 10.851], [6.813, 3.45, 6.696], [4.439, 2.334, 0.52], [4.474, 4.977, 0.486], [1.285, 8.468, 6.106], [7.672, 7.257, 3.18], [6.926, 3.019, 9.732], [4.209, 3.734, 9.21], [10.607, 4.67, 10.267], [2.79, 8.088, 1.663], [5.984, 2.367, 4.022], [1.51, 7.639, 8.693], [6.408, 10.915, 5.372], [6.707, 9.741, 7.565], [0.256, 1.337, 2.905], [2.052, 5.428, 9.998], [1.724, 2.754, 7.609], [9.233, 3.266, 4.197], [4.057, 9.403, 7.899], [10.283, 7.38, 7.227], [7.199, 5.143, 4.813], [8.574, 0.367, 3.132], [7.169, 7.024, 7.347], [3.42, 5.768, 7.598], [5.261, 7.09, 2.179], [0.45, 5.13, 7.119], [0.656, 7.067, 0.295], [0.522, 9.605, 9.964], [8.676, 0.955, 5.664], [9.408, 10.149, 0.398], [1.869, 10.329, 3.748], [5.197, 0.906, 7.84], [0.281, 1.299, 5.517], [5.992, 5.477, 9.245], [4.742, 10.672, 2.831], [0.225, 9.304, 1.766], [1.38, 10.863, 7.619], [6.94, 8.091, 10.105], [9.647, 10.252, 7.605], [2.364, 5.479, 2.059], [2.969, 7.763, 4.097]], "Ta": [[3.849, 5.621, 9.443], [4.156, 0.538, 1.236], [7.797, 0.266, 0.544], [0.797, 5.07, 0.832], [4.808, 10.547, 6.454], [1.615, 8.71, 3.034], [9.813, 1.536, 4.184], [8.146, 10.302, 6.469], [3.822, 6.381, 3.078], [7.614, 6.489, 9.031], [0.397, 1.511, 7.685], [10.294, 8.421, 0.057], [0.205, 6.758, 5.623], [6.212, 4.208, 0.129]], "Y": [[9.259, 3.045, 9.634], [9.168, 8.985, 3.042], [8.804, 4.262, 6.332], [2.604, 8.788, 10.574], [6.672, 7.325, 5.172], [8.496, 5.1, 2.978], [0.279, 0.67, 0.634], [3.32, 7.606, 6.352]]}}, "run_times": ["melt and quench on the learned potential PET-MAD-S 1.6 (with VASP's single points, to correct its pressure), 6 runs (99 to 102 atoms): 6,989 to 10,117 s each on 4 vCPUs (AMD EPYC).", "r²SCAN+rVV10 relaxation in VASP, 6 runs (99 to 102 atoms): 464 to 1,218 s each on 16 vCPUs (AMD EPYC).", "r²SCAN response to a field in VASP, 4 runs (99 to 102 atoms): 981 to 2,486 s each on 16 vCPUs (AMD EPYC, Intel Xeon).", "r²SCAN+rVV10 force constants in VASP, 4 runs (99 to 102 atoms): 597 to 1,178 s each on 16 vCPUs (AMD EPYC, Intel Xeon).", "r²SCAN+rVV10 elastic constants in VASP, 6 runs (99 to 102 atoms): 809 to 1,599 s each on 16 vCPUs (AMD EPYC, Intel Xeon).", "HSE06 levels in VASP, 4 runs (99 to 102 atoms): 233 to 388 s each on 16 vCPUs (AMD EPYC, Intel Xeon).", "r²SCAN optical spectrum in VASP, 4 runs (99 to 102 atoms): 567 to 1,262 s each on 16 vCPUs (AMD EPYC, Intel Xeon)."]}